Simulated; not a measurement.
{"step": "CH3N(CH3)CH2CHN(CH2)CH3* → CH3N(CH3)CH2CN(CH2)CH3* + H*", "face": "CoAl(110)", "about": "Part of a network of reactions for the thermal atomic layer deposition of CoAl on itself. The slab was cut from the crystal at rev-vdW-DF2's lattice (a = 2.839 Å), and is 6.2 Å thick, with its lowest 50% of atoms held and Al and Co outermost. It's the face that NiAl and RhAl have lowest in rev-vdW-DF2, and its surface energy is 5% above that of CoAl's own lowest, (210), at the middle of the film's range of chemical potentials. In rev-vdW-DF2's tests of this slab with Cl, CO and an adatom, a finer k-mesh than the energies' moved an energy of adsorption by up to 0.02 eV (0.8%), a wider cell (where the site was the same) by 0.006 eV (0.3%), and more held layers by 0.04 eV (1.9%), where the percentages are of those energies' mean size. The clean slab has no moment in rev-vdW-DF2, but r²SCAN+rVV10 has a magnetic state that is 41 meV an atom lower, which isn't used.", "method": "Plane-wave PAW DFT in our DFT code. rev-vdW-DF2 made the structures and vibrations, from starts that learned potentials proposed, and r²SCAN+rVV10, optB88-vdW and RPBE are single points on those structures. optB88-vdW is close kin to rev-vdW-DF2, so their agreement shows little, and RPBE has no dispersion, so it binds large fragments too weakly. A star marks what is adsorbed. Each fragment is alone in its cell on a clean face, where a film that grows is crowded and rough. Energies are electronic, with no zero-point energy unless they say so. The slab is Al32Co32, with its lowest 32 atoms held, in a cell of 0.91 nm² by 22.5 Å, with a dipole correction. Its k-mesh is 2×2 shifted for structures and 3×3 shifted for energies, which are extrapolated from a Gaussian smearing of 0.2 eV. Each energy had a search for lower electronic states. rev-vdW-DF2's also tested for a magnet, and the other methods have spin only where it found one. Wavenumbers are with the slab held still, so by the reduced mass the stretch of a bond to one of its atoms is too low, by up to about half where that atom is much the lighter. Reactants and products are each at their lowest found, and apart, from runs that aren't among those timed here. Atoms count as bonded within 1.22 times the sum of their covalent radii plus 0.1 Å, and hollows of different stacking aren't told apart.", "search": "The learned potential PET-MAD began 18 scans and 40 guesses with the bonds half made, and refined the lowest, which it also tried at 24 other places. Another learned potential climbed from 32 copies of the lowest tops. DFT tried 4 of the lowest paths, and a lower one may exist. Moves between sites and conformers are taken to be faster than the step. One calculator jumped between all these structures, which is the likely cause of any warning on its trajectory's energy.", "known_errors": ["Against 15 barriers of small molecules on Ru, Rh, Ir and NiAl, derived from measurements (three are those of functionals that match molecular beams, one of them RPBE), the mean absolute error was 0.41 eV (46% of the mean size) in rev-vdW-DF2, 0.50 (55%) in r²SCAN+rVV10, 0.35 (39%) in optB88-vdW and 0.16 (18%) in RPBE. On average rev-vdW-DF2 put the 7 from the gas 0.56 eV (77%) too low, the 5 splittings on the surface 0.29 eV (31%) too low and the 3 recombinations 0.28 eV (22%) too high. In rev-vdW-DF2, 29 differences between them of over 0.2 eV (0.87 on average) were 58% off, and 86% had the right sign. So rev-vdW-DF2 missed our pass mark (0.2 eV and 25%, with differences under 50% off and 85% right in sign). RPBE met it. Trends between faces are barely tested. No measured case had a halogen, a precursor or a large ligand, or was on Mo or a silicide.", "A random 162 steps were searched again on PET-MAD alone, about three times as hard and from another seed. In rev-vdW-DF2 its top was over 0.1 eV lower (about 14% of a typical barrier) in 24, and that much higher in 11. Only 10 of the lower ones were converged saddles that lead to the products, and those were at most 0.5 eV lower.", "As a test of the program alone, VASP made r²SCAN+rVV10 single points on the same structures for 1099 steps of smaller fragments without spin. Its barriers differed from our DFT code's by a mean 0.004 eV (0.6% of their mean size), and by at most 0.03."], "outcome": "The top is a saddle that was converged on DFT's forces, with a negative curvature along its mode. DFT relaxations from its two sides gave the structures before and after it. Those could stop at 0.05 eV/Å, so either may be a shelf and no true minimum.", "top_above_the_reactants_eV": {"rev-vdW-DF2": 0.61, "r²SCAN+rVV10": 0.44, "optB88-vdW": 0.72, "RPBE": 0.75, "range": "0.31 eV, 49% of their mean size (0.28 eV without RPBE)"}, "reaction_energy_eV": {"rev-vdW-DF2": -0.27, "r²SCAN+rVV10": -0.52, "optB88-vdW": -0.14, "RPBE": -0.34, "range": "0.38 eV, 120% of their mean size (0.38 eV without RPBE)", "signs": "agree"}, "rates": {"about": "By transition-state theory, at kT/h over the highest in free energy of the top and the two sides, with no tunnelling, diffusion or count of equivalent paths. Where two fragments meet, a constant is per site, and is to be multiplied by both coverages. The adsorbate's atoms vibrate harmonically on a rigid slab, with imaginary modes and those under 50 cm⁻¹ raised to that, which understates the entropy of what is loosely bound.", "°C": [200, 300, 400], "forward": {"rev-vdW-DF2_zero_point_change_to_the_top_eV": -0.19, "rev-vdW-DF2_prefactor_over_the_top_at_300_°C_per_s": "1.1e+13", "log10_rate_constant_per_s": {"rev-vdW-DF2": [8.4, 9.3, 10.0], "r²SCAN+rVV10": [10.2, 10.8, 11.2], "optB88-vdW": [7.3, 8.4, 9.1], "RPBE": [7.0, 8.1, 8.9], "range": [3.2, 2.7, 2.3], "range_without_RPBE": [2.9, 2.4, 2.1]}}, "backward": {"rev-vdW-DF2_zero_point_change_to_the_top_eV": -0.04, "rev-vdW-DF2_prefactor_over_the_top_at_300_°C_per_s": "2.4e+12", "log10_rate_constant_per_s": {"rev-vdW-DF2": [3.4, 5.0, 6.1], "r²SCAN+rVV10": [2.5, 4.3, 5.6], "optB88-vdW": [3.6, 5.2, 6.3], "RPBE": [1.1, 3.2, 4.6], "range": [2.5, 2.0, 1.7], "range_without_RPBE": [1.1, 0.9, 0.7]}}}, "in_rev-vdW-DF2": {"apart": {"CH3N(CH3)CH2CHN(CH2)CH3*": "C to 1 Co (×2); N to 1 Al (×2)", "CH3N(CH3)CH2CN(CH2)CH3*": "C to 1 Co (×2); N to 1 Co", "H*": "H to 2 Co"}, "along_the_path": {"before": {"eV_against_the_top_on_the_structures_mesh": -0.22, "parting_C9–H10_Å": 1.19, "bonded": "C to 2 Al and 1 Co; N to 1 Al (×2); C to 1 Al and 2 Co; H to 1 Co"}, "top": {"eV_against_the_top_on_the_structures_mesh": 0.0, "parting_C9–H10_Å": 1.64, "bonded": "C to 2 Al and 1 Co; N to 1 Al (×2); C to 1 Al and 2 Co; H to 1 Co"}, "after": {"eV_against_the_top_on_the_structures_mesh": -0.52, "parting_C9–H10_Å": 3.08, "bonded": "C to 2 Al and 1 Co; N to 1 Al (×2); C to 1 Al and 2 Co; H to 2 Co"}}, "at_the_top": {"bonds_to_the_slab_Å": {"C1–Co(s)": [2.17], "C1–Al(s)": [2.29, 2.49], "N4–Al(s)": [1.98], "C9–Co(s)": [1.94, 2.19], "C9–Al(s)": [2.33], "H10–Co(s)": [1.52], "N14–Al(s)": [2.21]}, "own_bonds_Å": {"C1–N4": 1.5, "N4–C5": 1.47, "N4–C9": 1.51, "C9–C11": 1.53, "C11–N14": 1.49, "N14–C15": 1.48, "N14–C19": 1.48}, "bader_charge_e": -1.34, "bader_charges_e": {"C1": -0.23, "N4": -1.14, "C5": 0.31, "C9": -0.11, "C11": 0.31, "N14": -1.08, "C15": 0.29, "C19": 0.28}, "work_function_eV": {"clean": 5.0, "with_it": 3.28}, "d_band_centre_of_the_bonded_atoms_when_clean_eV": -0.72, "largest_move_of_a_slab_atom_Å": 0.29, "wavenumbers_cm-1": "716i 75 114 121 142 182 198 215 243 264 278 296 297 335 371 379 432 437 470 497 540 578 631 723 843 853 929 977 1003 1023 1029 1068 1073 1117 1124 1158 1162 1180 1223 1268 1310 1350 1377 1390 1405 1418 1421 1427 1434 1437 1442 1449 1896 2856 2887 2895 2901 2909 2955 2963 2973 2979 2988 2997 3018 3020", "structure_Å": "C1 0.00 0.00 1.66; H2 0.90 -0.40 2.15; H3 -0.86 -0.40 2.24; N4 0.06 1.50 1.78; C5 0.91 1.95 2.89; H6 1.92 1.53 2.75; H7 0.51 1.62 3.87; H8 0.99 3.04 2.88; C9 -1.15 2.33 1.41; H10 -0.28 3.72 1.41; C11 -1.97 2.67 2.66; H12 -2.53 1.77 2.94; H13 -1.32 2.94 3.52; N14 -2.93 3.79 2.45; C15 -4.24 3.48 3.08; H16 -4.12 3.37 4.17; H17 -4.95 4.29 2.85; H18 -4.64 2.55 2.66; C19 -2.43 5.04 3.05; H20 -3.09 5.87 2.76; H21 -1.42 5.25 2.67; H22 -2.40 4.96 4.15; Al(s) 0.44 1.65 -0.15; Al(s) -1.40 -0.59 -0.05; Co(s) 1.02 -0.72 -0.11; Co(s) -2.13 1.78 -0.17; Co(s) -0.64 3.89 -0.06; Al(s) -3.12 4.03 0.26"}}, "run_times": ["a search for a fragment's poses with the learned potential PET-MAD (86 atoms): 645 s on 16 vCPUs (Intel Xeon).", "a search for a step's saddles with the learned potential PET-MAD (86 atoms): 610 s on 16 vCPUs (Intel Xeon).", "rev-vdW-DF2 search for a saddle and its ends in our DFT code, with the learned potential PET-MAD choosing the steps, 2 runs (86 atoms): 259 to 1,061 s each on 16 vCPUs (AMD EPYC, Intel Xeon).", "rev-vdW-DF2 relaxation of a slab in our DFT code (64 atoms): 17 s on 16 vCPUs (AMD EPYC).", "rev-vdW-DF2 single point on a slab in our DFT code, with a search for lower electronic states, 3 runs (64 to 86 atoms): 11 to 729 s each on 16 vCPUs (AMD EPYC, Intel Xeon).", "r²SCAN+rVV10 single point on a slab in our DFT code, with a search for lower electronic states, 2 runs (64 to 86 atoms): 62 to 90 s each on 16 vCPUs (AMD EPYC).", "optB88-vdW single point on a slab in our DFT code, with a search for lower electronic states, 2 runs (64 to 86 atoms): 23 to 26 s each on 16 vCPUs (AMD EPYC).", "RPBE single point on a slab in our DFT code, with a search for lower electronic states, 2 runs (64 to 86 atoms): 15 to 30 s each on 16 vCPUs (AMD EPYC).", "searches for saddles and their ends with a learned potential, and not DFT (86 atoms): 20 s on one shared H100.", "rev-vdW-DF2 force constants of an adsorbate by finite differences in our DFT code, 4 runs (86 atoms): 328 to 833 s each on 16 vCPUs (AMD EPYC, Intel Xeon)."]}